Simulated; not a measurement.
{"formula": "LaYIrO6", "space_group": "P-31c", "property": "refractive index and optical absorption", "method": {"name": "r²SCAN by independent particles, moved to HSE06's gap, without excitons, local fields, phonons or spin–orbit coupling", "program": "dft", "known_error": "We have no test on magnets, and in our tests on 54 other crystals with direct gaps over 1.2 eV, it missed the refractive index measured below the gap by 3% on average."}, "notes": ["Spin–orbit coupling, which is left out, may change the gap and this spectrum.", "The onsets share the error of HSE06's gap. In our one test on a magnet of a 4d or 5d metal HSE06's gap was about 2 eV wider than the measured one, and in 44 magnetic insulators of 3d metals it missed by 0.7 eV on average.", "The remaining notes are on the crystal's structure and ground state.", "With spin–orbit coupling a gap in r²SCAN is usually too narrow, so it needn't be nearer the real one than the gap without.", "The magnetic orders were compared without spin–orbit coupling, which is strong on Ir, and can change which is lowest.", "r²SCAN can choose the wrong magnetic order, or give one to a crystal that really has none."], "caution": "Some of these results are doubtful; see the notes after them.", "structure": {"cell": {"a": 5.516, "c": 10.064}, "sites": [["La", "2b", 0, 0, 0], ["Y", "2c", "1/3", "2/3", 0.25], ["Ir", "2d", "2/3", "1/3", 0.25], ["O", "12i", 0.0428, 0.3803, 0.6409]], "relaxed_in": "r²SCAN", "starting_structure": "a calculated one from the Alexandria database"}, "values": {"refractive_index_at_long_wavelengths": 2.38, "electronic_permittivity": 5.65, "refractive_index_at_589_nm": 2.91, "refractive_index_at_589_nm_by_polarisation": {"across c": 2.92, "along c": 2.89}, "birefringence_at_long_wavelengths": 0.067, "birefringence_at_589_nm": 0.109, "abbe_number": null, "onset_of_direct_absorption_at_1_per_μm_eV": 2.12, "onset_above_band_gap_eV": 0.3, "onset_of_direct_absorption_at_10_per_μm_eV": 2.28, "direct_absorption_at_589_nm_per_μm": 0.68, "efficiency_of_an_ideal_solar_cell_0.5_μm_thick_by_direct_absorption_percent": 18.1}, "ground_state": {"method": "r²SCAN", "program": "dft", "energy_above_hull_meV_per_atom": 64, "magnetic_order": "antiferromagnetic"}, "notes_on_the_results": {"notes": ["Every transition is moved up by 1.17 eV, which makes the least direct gap 1.90 eV, as in HSE06. The band gap in HSE06 is 1.83 eV, and without phonons nothing is absorbed between the two.", "The transition across r²SCAN's least direct gap is weak: its Kane energy 2|p|²/m is 0.01 eV, as a mean over polarisations (0.00 across c and 0.04 along c). No transition at that point up to 3.0 eV higher has a mean Kane energy of 1 eV.", "The polarisations' onsets lie close together: their spread, from where one reaches 1 per μm to where all do, is 0.03 eV.", "Up to 9 eV, the mean ε₂, smoothed, has peaks of 5.0 at 2.5 eV, 8.9 at 3.7 eV, 1.3 at 5.5 eV and 4.8 at 7.2 eV.", "Light of 589 nm lies above the direct gap, so the index there is the real part of a complex one, which we haven't tested and which can change fast with the wavelength. The mean index doesn't rise from 656 nm to 486, where it is 2.68 and 2.27, so it has no Abbe number.", "Sunlight (AM1.5G) offers 18.9 mA/cm² above the band gap of 1.83 eV, of which a film 500 nm thick on a mirror, with no reflection at its front, absorbs 13.0 by direct transitions. With only the radiative loss of a perfect absorber with that gap, a film's efficiency would be 18.1%. That is as uncertain as the absorption near the edge.", "The shift exceeds the gap that it corrects, so the strength of the absorption near the edge is uncertain. Where that absorption is strong, the index is uncertain too, even at long wavelengths. In a magnet one shift for all transitions is crude, and those within an ion's own shell, which colour many such crystals, are missing. If p, d or f levels of Ir form a band edge, spin–orbit coupling mixes them, which can brighten a weak or forbidden transition, though not one that parity forbids. r²SCAN misplaces the f levels of La, so the transitions from or to them are unreliable.", "The order of its spins splits polarisations that the given structure makes alike, so the spread of the onsets is unsure, and the birefringence may owe something to that order.", "The remaining notes are on the crystal's structure and ground state.", "The ground state's band edges weren't searched for again with spin–orbit coupling, so its gap with that may be too wide.", "Without a U, the gap in r²SCAN of a compound with moments on an open d shell can be several times too narrow."]}, "run_times": {"this_property": ["HSE06 single point with band energies (36 atoms, 16 k-points, bands at 8 k-points, spin-polarised): 1.9 min on 32 vCPUs (AMD EPYC).", "r²SCAN single point with independent-particle optics, 2 runs (36 atoms, 96 k-points, spin-polarised): 1.9 min (1 k-point for the optics, 135 empty bands) and 99 min (200 empty bands) on 16 vCPUs (AMD EPYC).", "Together these used 28 vCPU-hours."]}}